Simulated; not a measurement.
{"formula": "NaCd2Zn2P3", "space_group": "R-3m", "property": "lattice thermal conductivity", "of": {"temperature_K": 300}, "method": {"name": "the phonons' Boltzmann equation with three-phonon, four-phonon and isotope scattering, and wave-like tunnelling between branches, on forces from r²SCAN", "program": "The DFT code, phono3py 4.13 and FourPhonon 1.3, with our own scripts for the force constants", "known_error": "In our test of r²SCAN near 300 K on 44 crystals that are bonded in three dimensions, it lay typically 13% above single crystals' measured values and 50% above polycrystals', and one in ten was off by a factor of 2."}, "notes": ["The crystal is taken as perfectly ordered, and any mixing of its elements on one kind of site, as in a solid solution, would usually lower the conductivity, and greatly if their masses differ widely.", "The conductivity is a mean over directions, for the perfect lattice as it is at 0 K, whether or not that survives to this temperature.", "The force constants were fitted to the forces in 108 randomly displaced supercells, with Born charges found by perturbation theory with r²SCAN.", "The strongest bonds set the cubic forces' share, which says little of a loosely held atom.", "The carriers' medians are weighted by the heat that each mode carries, and that of the free path needn't be the product of the other two. These medians follow whichever modes still carry the heat, so more scattering can raise them.", "The carriers' speed along a direction is only its part that way, and the figures that name no direction are of the mean.", "Branches are counted from the lowest at each wavevector.", "The phonons' mesh has 1,521 wavevectors, and a listed mode's share of the heat is that of all its equivalent wavevectors together. The modes nearest Γ also stand for the longer waves that the mesh misses, so their shares, and those of the lowest frequencies, depend on the mesh.", "Tunnelling between branches is in the conductivity, and is left out of the shares of the heat and of the medians.", "An element's sites are numbered in the order in which the structure lists them.", "Wavevectors q are in the reciprocal axes of the conventional cell."], "structure": {"cell": {"a": 4.065, "c": 35.03}, "sites": [["Na", "3a", 0, 0, 0], ["Cd", "6c", 0, 0, 0.2023], ["Zn", "6c", 0, 0, 0.396], ["P", "3b", 0, 0, 0.5], ["P", "6c", 0, 0, 0.2765]], "relaxed_in": "r²SCAN", "starting_structure": "a calculated one, made by putting other elements into a structure from the Materials Project or the Crystallography Open Database and relaxing it with the learned potential PET-OMat"}, "values": {"conductivity_W_per_m_K": 3.1, "conductivity_by_axis_W_per_m_K": {"a": 4.1, "b": 4.1, "c": 1.1}, "isotopically_pure_conductivity_W_per_m_K": 3.2, "conductivity_in_100_nm_grains_W_per_m_K": 2.4, "conductivity_by_axis_within_one_100_nm_grain_W_per_m_K": {"a": 3.2, "b": 3.2, "c": 0.61}, "frequency_below_which_heat_is_carried_in_100_nm_grains_cm-1": {"50%": 69, "90%": 132}, "percent_of_heat_by_the_lowest_three_branches_in_100_nm_grains": 36, "lattice_thermal_diffusivity_mm2_per_s": 1.7, "isochoric_heat_capacity_MJ_per_m3_K": 1.85, "heat_carriers": {"median_free_path_nm": 18, "median_speed_km_per_s": 2.1, "median_lifetime_ps": 7.5, "percent_of_heat_capacity_that_carries_half_the_heat": 2.0}, "heat_carriers_along_the_best_direction": {"median_speed_km_per_s": 1.7, "median_lifetime_ps": 6.7, "percent_of_heat_capacity_that_carries_half_the_heat": 1.4}, "heat_carriers_along_the_worst_direction": {"median_speed_km_per_s": 1.7, "median_lifetime_ps": 45, "percent_of_heat_capacity_that_carries_half_the_heat": 0.08}, "frequency_below_which_heat_is_carried_cm-1": {"50%": 56, "90%": 119}, "percent_of_heat_by_frequency_cm-1": {"0 to 20": 9, "20 to 40": 24, "40 to 60": 23, "60 to 80": 12, "80 to 100": 11, "100 to 120": 12, "120 to 140": 3, "140 to 160": 2, "over 160": 5}, "percent_of_heat_by_branch": {"1": 12, "2": 21, "3": 12, "4": 9, "5": 10, "6": 3, "7 to 24": 33}, "modes_that_carry_the_most_heat": [{"branch": 2, "at": "q = (1/13, 0, 0)", "equivalent_wavevectors": 6, "frequency_cm-1": 21, "speed_km_per_s": 2.3, "lifetime_ps": 67, "percent_of_heat": 2.6}, {"branch": 2, "at": "q = (1/13, 0, 1/3)", "equivalent_wavevectors": 6, "frequency_cm-1": 21, "speed_km_per_s": 2.2, "lifetime_ps": 72, "percent_of_heat": 2.1}, {"branch": 3, "at": "q = (0, 0, 1/3)", "equivalent_wavevectors": 2, "frequency_cm-1": 12, "speed_km_per_s": 3.8, "lifetime_ps": 160, "percent_of_heat": 2.0}, {"branch": 3, "at": "q = (1/13, 0, 0)", "equivalent_wavevectors": 6, "frequency_cm-1": 33, "speed_km_per_s": 3.0, "lifetime_ps": 28, "percent_of_heat": 1.9}, {"branch": 2, "at": "q = (0, 1/13, 1/3)", "equivalent_wavevectors": 6, "frequency_cm-1": 21, "speed_km_per_s": 2.2, "lifetime_ps": 54, "percent_of_heat": 1.7}, {"branch": 1, "at": "q = (1/13, 0, 0)", "equivalent_wavevectors": 6, "frequency_cm-1": 15, "speed_km_per_s": 2.0, "lifetime_ps": 58, "percent_of_heat": 1.7}, {"branch": 1, "at": "q = (1/13, 0, 1/3)", "equivalent_wavevectors": 6, "frequency_cm-1": 18, "speed_km_per_s": 2.2, "lifetime_ps": 54, "percent_of_heat": 1.6}, {"branch": 1, "at": "q = (0, 1/13, 1/3)", "equivalent_wavevectors": 6, "frequency_cm-1": 18, "speed_km_per_s": 2.3, "lifetime_ps": 45, "percent_of_heat": 1.5}], "heat_capacity_weighted_anharmonic_linewidth_percent_of_frequency": 3.6, "cubic_forces_at_classical_thermal_displacements_percent_of_harmonic": 25, "four_phonon_percent_of_heat_carrying_phonons_scattering": 14, "tunnelling_percent_of_conductivity": 5}, "ground_state": {"method": "r²SCAN", "program": "dft", "energy_above_hull_meV_per_atom": 0, "magnetic_order": "none"}, "notes_on_the_results": {"notes": ["The conductivity would be 17% higher without four-phonon scattering, and 1% lower in the relaxation-time approximation.", "Our own correction for the longest sound waves, which phono3py's mesh samples poorly, gives 6% of the conductivity.", "The grains' walls are taken to scatter every phonon. The conductivity in grains includes 0.16 W/(m K) of tunnelling, which was calculated again with the walls' scattering added to the modes' widths. The values by axis within one grain include tunnelling.", "Tunnelling isn't calculated again for the mean values without four-phonon scattering and with one isotope of each element, but is held at 0.16 W/(m K).", "By the fitted force constants, the lowest optical mode at Γ is 36 cm⁻¹, moving the atoms mostly perpendicular to c, with 43% of its kinetic energy on Cd, 32% on Zn and 18% on P (15% on P2); and the lowest mode of the waves that double the cell, at q = (0, 0, 3/2), is 21 cm⁻¹, moving the atoms mostly perpendicular to c, with 84% of its kinetic energy on Cd and 12% on P. Under 40 cm⁻¹ the fit can be off by tens of cm⁻¹, and can hide a weak instability. A mode can be low because its atoms are heavy, so these shares needn't show which atom is held most loosely.", "A separate calculation of its harmonic spectrum, by frozen waves, found no imaginary mode at its own wavevectors.", "The remaining notes are on the crystal's structure and ground state.", "At its size, the gap in r²SCAN is typically 20 to 40% too narrow, by our tests, and can be under half the real one."]}, "run_times": {"this_property": ["Drawing of randomly displaced supercells: 1 s on 4 vCPUs (Intel Xeon).", "r²SCAN single point, 84 runs: from 16 s (24 atoms, 16 k-points) to 50 s (32 atoms, 12 k-points) on 4 vCPUs (Intel Xeon), summing to 46 min.", "r²SCAN single point, 28 runs: from 9 s (40 atoms, 12 k-points) to 48 s (40 atoms, 24 k-points) on 16 vCPUs (Intel Xeon), summing to 7.2 min.", "r²SCAN DFPT permittivity and Born charges with their ground state (8 atoms, 169 k-points, 968-point k-mesh for the density and further k-points of its own for the field's response): 69 s on 16 vCPUs (Intel Xeon).", "phono3py and FourPhonon, phonon Boltzmann transport with three-phonon scattering and randomly sampled four-phonon processes, after a fit of force constants to given forces (8 atoms, 1,521 three-phonon q-points): 2.6 min on 16 vCPUs (Intel Xeon).", "Together these used 6.0 vCPU-hours."]}}